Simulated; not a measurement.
{"formula": "Ag2Mn3Cl8", "space_group": "R-3m", "property": "relaxed structure and formation energy", "method": {"name": "r²SCAN+U (U = 1.7 eV on Mn)", "program": "dft", "known_error": "On oxides and halides with a U in our tests, it missed measured formation enthalpies by 0.03 eV per atom and volumes by 1% on average. Its competing phases and elements may have used any of our builds. Put on one zero, their energies agreed within 0.13 meV per atom in nine of ten, but about one magnetic run in fifty ended in another state."}, "notes": ["A learned potential took the relaxation's first steps, and DFT finished it. No distortion of lower symmetry was looked for, except any that an order of spins or orbitals brings, so the crystal may be unstable against one.", "The hull is built from a list of measured and predicted phases of these elements, in the same method. Most of those were relaxed by a learned potential and then loosely by DFT, which in a few left the potential's cell as it was.", "The energies of the metals with a U, and of O₂, F₂ and Cl₂, each have a shift that is fitted to measured formation enthalpies.", "A label such as Cl1 counts that element's sites, in the structure's order.", "The formation energy is relative to fcc Ag, Mn's fitted energy and Cl₂'s fitted energy.", "Its gap is called direct or indirect in the zone of the magnetic cell, which is twice as large as the crystal's primitive cell and folds its bands.", "In our tests on five chlorides and bromides, the gap in r²SCAN with a U was up to 1.5 eV too narrow.", "r²SCAN+U can choose the wrong magnetic order, or give one to a crystal that really has none."], "structure": {"cell": {"a": 7.419, "c": 19.314}, "sites": [["Ag", "6c", 0, 0, 0.342], ["Mn", "9d", 0.5, 0, 0.5], ["Cl", "6c", 0, 0, 0.0946], ["Cl", "18h", 0.1596, 0.8404, 0.2415]], "relaxed_in": "r²SCAN+U (U = 1.7 eV on Mn)", "before_relaxation": {"source": "a calculated one, made by putting other elements into a structure from the Materials Project or the Crystallography Open Database and relaxing it with the learned potential PET-OMat", "space_group": "R-3m", "cell": {"a": 7.441, "c": 19.509}, "sites": [["Ag", "6c", 0, 0, 0.3439], ["Mn", "9d", 0.5, 0, 0.5], ["Cl", "6c", 0, 0, 0.0958], ["Cl", "18h", 0.1583, 0.8417, 0.2411]]}}, "values": {"formation_energy_eV_per_atom": -1.317, "energy_above_hull_meV_per_atom": 10, "band_gap_eV": 3.45, "gap_is_direct": true, "least_direct_gap_eV": 3.45, "density_g_per_cm3": 3.59, "volume_Å3_per_atom": 23.61, "magnetic_order": "antiferromagnetic", "kind_of_order_is_decided_in_this_method": true, "net_moment_μB_per_formula_unit": 0.0, "dimensions_of_bonding": 3, "is_polar": false, "nearest_neighbours_Å": {"Mn–Cl": 2.55, "Ag–Cl": 2.75}, "neighbours": {"Ag": "6 Cl (3 at 2.75 and 3 at 2.82 Å) [AgCl₆ trigonal prism]", "Mn": "6 Cl at 2.55 Å [MnCl₆ octahedron, angles 87 to 93°]", "Cl1": "3 Mn at 2.55 Å", "Cl2": "2 Mn at 2.55 Å and 2 Ag at 2.75 and 2.82 Å"}, "shortest_distances_of_other_pairs_Å": {"Mn–Mn": 3.71}, "lowest_mixture_of_other_formulas": [{"formula": "MnCl2", "space_group": "R-3m", "share_of_atoms": 0.692, "formation_energy_eV_per_atom": -1.637, "structure_is_from": "the Materials Project"}, {"formula": "AgCl", "space_group": "Fm-3m", "share_of_atoms": 0.308, "formation_energy_eV_per_atom": -0.63, "structure_is_from": "the Materials Project"}], "energy_above_that_mixture_meV_per_atom": 10}, "notes_on_the_results": {"notes": ["Through its 6 Cl, Ag shares edges with 3 Ag and 3 Mn, and corners with 6 Mn. Through its 6 Cl, Mn shares edges with 2 Ag and 4 Mn, and corners with 4 Ag.", "Another structure of this formula, one from Alexandria in space group C2/m, is level with the crystal, and has nearly the same volume.", "Occupations of the d shells' natural orbitals, out of 1 for each spin, with U = 1.7 eV on Mn: Mn, majority 1.00 × 5 and minority 0.09 × 2, 0.02 × 3."]}, "run_times": {"relaxation_and_ground_state": ["r²SCAN+U single point, 8 runs (spin-polarised): from 5 s (13 atoms, 3×3×3 k-mesh) to 41 s (13 atoms, 128 k-points) on 4 vCPUs, summing to 2.6 min.", "r²SCAN+U single point, 6 runs (spin-polarised): from 7 s (26 atoms, 16 k-points, light settings) to 29 s (26 atoms, 64 k-points) on 16 vCPUs, summing to 87 s.", "r²SCAN+U relaxation (13 atoms, 3×3×3 k-mesh, spin-polarised, 5 steps): 20 s on 4 vCPUs (Intel Xeon).", "r²SCAN+U single point with band energies, 2 runs (26 atoms, 64 k-points, spin-polarised): 13 s (bands at 3 k-points) and 39 s (bands at 26 k-points) on 16 vCPUs.", "Together these used 49 vCPU-minutes."]}}